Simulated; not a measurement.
{"formula": "NdSb2", "space_group": "Cmce", "property": "Bader charges", "method": {"name": "r²SCAN+rVV10, with Bader's analysis of the density", "program": "our DFT code", "known_error": "In our tests on ten compounds of lanthanides with 4f in the core, our DFT code's charge on the lanthanide was 0.03 to 0.08 e higher than VASP's, and no other element's differed by more."}, "notes": ["Sites are numbered by element in the order of the structure's list, and are given only where an element's atoms differ by 0.05 e or more.", "A Bader charge is not an oxidation state: in a salt it's usually smaller, and in an alloy it also counts how the atoms share the space.", "Our own script averages the atoms' charges, and gives any maximum of the density on a bond between two like atoms of a non-metal or metalloid to those atoms.", "Electrons between the atoms, as in an electride, count as an atom's unless the density has a maximum there.", "The values leave out spin–orbit coupling.", "The remaining notes are on the crystal's structure and ground state.", "Nd is calculated as trivalent, with its 4f electrons held in the core, so their moment and levels are left out. Its PAW file is pslibrary's, regenerated with an added f projector that was set by agreement with VASP.", "The ground state's values with spin–orbit coupling are our DFT code's without it, plus the changes that VASP finds in r²SCAN, since our DFT code can't add it with our PAW files that hold 4f electrons in the core."], "values": {"mean_charges_e": {"Nd": 1.52, "Sb": -0.76}, "charges_of_unlike_sites_e": {"Sb1": -0.54, "Sb2": -0.99}, "mean_basin_volumes_Å3": {"Nd": 21.3, "Sb": 33.2}}, "structure": {"cell": {"a": 6.242, "b": 6.102, "c": 18.434}, "sites": [["Nd", "8f", 0, 0.1391, 0.1108], ["Sb", "8e", 0.25, 0.3736, 0.25], ["Sb", "8f", 0, 0.1344, 0.4379]], "relaxed_in": "r²SCAN+rVV10", "starting_structure": "a calculated one from the Materials Project"}, "ground_state": {"method": "r²SCAN+rVV10", "program": "our DFT code", "energy_above_hull_meV_per_atom": 2, "magnetic_order_without_4f_moments": "none"}, "notes_on_the_results": {"notes": ["The remaining notes are on the crystal's structure and ground state.", "An estimate puts this formula's other structure higher. It rests on a stored DFT result in VASP's r²SCAN+rVV10, shifted by a fit to the scale of our DFT code's r²SCAN+rVV10. Only the shift depends on a structure that a learned potential relaxed."]}, "run_times": {"this_property": ["Our DFT code, r²SCAN+rVV10 single point with Bader charges (12 atoms, 256 k-points): 22 s on 16 vCPUs (AMD EPYC)."]}}